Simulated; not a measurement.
{"formula": "GaRhO4", "space_group": "P2_1/c", "property": "altermagnetism and spin splitting", "method": {"name": "r²SCAN", "program": "dft", "known_error": "Its classing of a given order agreed with a second analysis for all 137 antiferromagnets in our tests, so it is as sure as the calculated order and structure."}, "notes": ["These values belong to the calculated collinear order, which may well not be the real one, and another order would have others.", "In the calculated order, spins are opposed in all of the Rh–Rh pairs at 3.52 Å and in none at 4.49 Å. The real crystal's pattern can be another.", "The remaining notes are on the crystal's structure and ground state.", "Without a U, r²SCAN can turn an insulating oxide or halide with moments into a metal.", "r²SCAN can give a metal moments that are too large, or that the real one lacks, and can choose the wrong order."], "caution": "The crystal's structure or ground state is in some doubt; see the notes after the results.", "values": {"is_altermagnet": false, "largest_spin_moment_within_a_sphere_μB": 0.58, "best_other_order_less_best_altermagnet_meV_per_magnetic_atom": -12}, "structure": {"cell": {"a": 5.465, "b": 4.495, "c": 5.409, "beta": 112.3}, "sites": [["Ga", "2a", 0, 0, 0], ["Rh", "2d", 0.5, 0, 0.5], ["O", "4e", 0.155, 0.1909, 0.3477], ["O", "4e", 0.3497, 0.7023, 0.6571]], "relaxed_in": "r²SCAN", "starting_structure": "a calculated one from the Alexandria database"}, "ground_state": {"method": "r²SCAN", "program": "dft", "energy_above_hull_meV_per_atom": 96, "magnetic_order": "antiferromagnetic"}, "notes_on_the_results": {"notes": ["It isn't an altermagnet, since a translation takes one spin's atoms to the other's, which makes the two spins' bands the same at every k-point. Of the orders that were searched, the best altermagnet lies 12 meV per Rh higher. That compares the best order of each sort on the structure and k-points of the search's rougher runs, and so leaves out what each gains by relaxing.", "The remaining notes are on the crystal's structure and ground state.", "The ground state leaves out spin–orbit coupling, which is strong on Rh, and can change or remove the moments, and with them the order and any gap."]}}